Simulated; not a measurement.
{"subject": "A step of wet etching: the Si–H bond of Si(OSiH₃)(SiH₃)₂–H, attacked in water by H₂SO₅, as an oxidant, with 3 further water molecules", "context": "The cluster is a free molecule that stands for one site of silicon's native oxide, with no lattice to hold it. The etchant is met in sulfuric acid with H₂O₂. Clusters and etchants are crossed systematically, so this needn't be a workable etch, and one step's rate isn't a film's etch rate.", "cluster_smiles": "[SiH3]O[Si:1]([SiH3])([SiH3])[H:2]", "etchant_smiles": "[OH:3][O:4]S(O)(=O)=O", "numbered_atoms": "1 is the centre, 2 leaves it, and 3 or an atom like it attacks, and parts from 4. Protons on N, O, S and halogens are free to move, so the names are of the starting forms.", "total_charge": 0, "method": {"search": "A learned potential (OrbMol-v2), with a correction for the solvent that we fitted to DFT, searched at random for the complexes, intermediates and saddles, with protons passing directly or by way of the other molecules. It kept only paths on which the named etchant breaks the named bond, though a water may bind the centre too, and which leave the cluster's other bonds whole. So an attack by another of the molecules, on another bond or on a capping group may be faster. Most of that search ran on a quicker network that we taught to copy the potential, which then refined the lowest. A further search sought only a 1,2-shift, in which the oxidant's O binds one end of the bond, and the other end moves on to it as the oxidant splits. All structures are closed shells, so no path by way of radicals, or of the solid's own electrons and holes, was searched.", "structures_and_vibrations": "B3LYP-D4 in PySCF, in a C-PCM continuum of water with SMD's radii (but at least 2 Å for metals), then converged the lowest candidates, followed each saddle downhill to both its ends by relaxations in short steps, and gave the vibrations, by differences of its forces. Its basis is def2-SVP on H to F, and def2-TZVP on heavier atoms without the main groups' f functions, with diffuse functions on N, chalcogens and halogens. Every structure, vibration and energy here is from DFT or beyond. ", "energies": "Final energies are single points by PySCF, in the def2-TZVPD basis with density fitting, in SMD's continuum of water at 25 °C, with SMD18's radii for Br and I and at least 2 Å for each metal. Elements past Kr have def2's scalar-relativistic core potentials, and there is no other relativity, no spin–orbit coupling and no counterpoise correction. The second continuum is C-PCM, with 1.2 times the van der Waals radii (1.32 Å for H, and at least 2.4 Å for metals) and no surface tensions. The values in a vacuum are on the same structures. There most ions with two or more negative charges don't bind their last electrons, which only the basis holds in. CCSD(T) is a composite estimate of its basis limit in a vacuum, with ωB97M-V's solvation energy added: Hartree–Fock in quadruple zeta, MP2's correlation extrapolated from triple and quadruple zeta (both by PySCF), and Psi4's DLPNO-CCSD(T) less its local MP2 in triple zeta, with its normal cut-offs, but for a tight one on pairs and looser ones on triples. The bases are jun-cc-pV(n+d)Z for H, B to F and Al to Cl, cc-pwCVnZ for the d block, and aug-cc-pwCVnZ less its highest diffuse shell for the heavier p block, with core potentials from Cu on. The d block's outer cores and the heavier p block's d shells are correlated, and other cores are frozen. On 14 small reactions of ours, the local approximation was 0.014 eV (0.6% of their mean size) from canonical CCSD(T) on average, and at most 0.04 eV (3%), and bound every complex a little too weakly.", "charges_and_bond_orders": "Charges, Wiberg's bond orders (both in intrinsic atomic orbitals) and frontier levels are ωB97M-V's in SMD. Atoms are numbered by their lines in that point's own structure, and angles are in degrees.", "free_energies": "A free energy adds to each method's energy the zero-point and thermal terms of a rigid rotor and harmonic oscillator, with Grimme's free-rotor entropy for soft modes, at 1 mol/L. Each state is the lowest arrangement that was found for it, with no symmetry number or entropy of conformers, so values are for one bond. Changes of conformer and of hydrogen bonds, the moves of protons away from an intermediate's centre or within the reactants' and products' complexes, and a metal's uptake of water are all taken to be fast.", "barriers_and_rates": "The barrier is the largest rise in free energy along the path, from the separate reactants, their complex, or any intermediate that is reached before that rise's top. B3LYP-D4, with estimated thermal terms, judges which minima off the path are so reached. But where such a minimum seemed deep enough to raise the barrier, and its way in lay within about 30 kJ/mol of that top, ωB97M-V at 25 °C settles it for all methods. Every method's barrier is along the path that is lowest by ωB97M-V, which needn't be its own lowest. Rates are Eyring's, with no tunnelling or recrossing. The continuum is that of pure water at 25 °C at every temperature, which is a rough stand-in for a hot or concentrated bath, and its own entropy is counted in the energy. Bringing molecules together costs a gas's entropy here, so a barrier from the separate reactants probably grows too fast with temperature, by roughly 15 kJ/mol in 100 K, and these rates give no reliable activation energy."}, "known_errors": "These calculations missed their check against measurements, in every method. On 31 measured rates of molecules in water, ωB97M-V's barriers are 13 kJ/mol (17%) off on average, which is over a hundredfold in rate. It orders 49 of 53 clearly different pairs of molecules' rates rightly, but its differences are about as far off as the measured ones are large. Against 19 etch rates of Si, Ge and their compounds, each taken as one site's barrier, it's 27 kJ/mol (30%) off, and orders only 16 of 21 clear pairs rightly, so it doesn't predict selectivities. Its 22 activation energies are 30 kJ/mol (51%) too low on average. No molecule tested an oxidation, fluoride's attack on Si, or any bond of Si or Ge but Si–O, and nothing tested HfO₂, ZrO₂, a low-k film or any III–V compound but AlN. For Si–Si and Si–H bonds, ωB97M-V's barriers are 4 kJ/mol (5%) off on average against five etch rates of silicon, in baths with no oxidant. In our oxidations by peroxides, ωB97M-V is on average 14 kJ/mol (about 12% of the barrier) above CCSD(T) at 100 highest saddles whose O–O is over 1.7 Å, by up to 49, but on average level with it at 292 shorter ones. So a barrier with a long O–O is probably too high, and its choice between two mechanisms with unlike O–O lengths is unreliable. The products' complex is the lowest oxidised form that was found, which may lie further steps beyond the last saddle. In our own tests, three new searches in place of the one, with an earlier and less thorough way of following them up, moved 102 barriers by 4 kJ/mol (6%) on average, 13 of them by over 10, and by at most 26. Converging and vibrating the structures again in a triple-zeta basis on every atom moved 21 smaller cases' barriers by 1.2 kJ/mol (1.4%) on average, and by at most 4. The forces leave out the grid's response. Adding it, on a finer grid, moved 34 structures' free energies by 0.3 kJ/mol on average (0.4% of a typical barrier), and by at most 3.", "separate_reactants": {"about": "The zero of every level is the cluster alone at 1 mol/L, and the etchant together with its waters at 1 mol/L, each in the continuum. That leaves out the coming together of HSO₅⁻ and H₃O⁺ from a dilute bath, whose free energy is +20 kJ/mol by ωB97M-V at 1 mol/L, from three waters round each.", "cluster": {"centre": "Si3", "centre's_charge": 0.69, "centre's_neighbours": [{"atoms": "Si3–H9", "group": "H, which leaves", "length_ang": 1.487, "bond_order": 0.92, "charge": -0.14}, {"atoms": "Si3–O2", "group": "O(Si)", "length_ang": 1.66, "bond_order": 0.72, "charge": -1.01, "hydrogen_bonds_accepted": 0, "angle_from_the_leaving_atom": 107}, {"atoms": "Si3–Si4", "group": "SiH₃", "length_ang": 2.354, "bond_order": 0.96, "charge": 0.35, "angle_from_the_leaving_atom": 109}, {"atoms": "Si3–Si5", "group": "SiH₃", "length_ang": 2.353, "bond_order": 0.96, "charge": 0.36, "angle_from_the_leaving_atom": 110}], "highest_filled_eV": -9.36, "lowest_empty_eV": 0.817}, "etchant_with_its_waters": {"molecules": "HSO₅⁻ + H₃O⁺ + 2 H₂O", "highest_filled_eV": -10.793}}, "mechanism": "oxidation in one step", "lowest_path_found": [{"point": "the reactants' complex", "molecules": "HSO₅⁻ + Si₄H₁₀O + H₃O⁺ + 2 H₂O", "free_energy_at_25_C_kJ_per_mol": {"ωB97M-V": 29.0, "PBE0-D3(BJ)": 27.4, "r²SCAN-D4": 29.0, "LC-ωPBE-D3(BJ)": 25.6, "ωB97M-V in C-PCM": 32.0}, "energy_without_thermal_terms_by_ωB97M-V_kJ_per_mol": -26.6, "centre": "Si3", "centre's_charge": 0.63, "centre's_neighbours": [{"atoms": "Si3–H6", "group": "H, which leaves", "length_ang": 1.492, "bond_order": 0.92, "charge": -0.14}, {"atoms": "Si3–O2", "group": "O(Si)", "length_ang": 1.688, "bond_order": 0.69, "charge": -0.98, "hydrogen_bonds_accepted": 1, "angle_from_the_leaving_atom": 105}, {"atoms": "Si3–Si4", "group": "SiH₃", "length_ang": 2.358, "bond_order": 0.96, "charge": 0.38, "angle_from_the_leaving_atom": 108}, {"atoms": "Si3–Si5", "group": "SiH₃", "length_ang": 2.353, "bond_order": 0.98, "charge": 0.39, "angle_from_the_leaving_atom": 108}], "imaginary_modes_counted_as_real_per_cm": ["10i"]}, {"point": "saddle 1", "what": "Between the two ends of its descents, Si3–O7 forms, H6–O7 forms, Si3–H6 breaks, O7–O8 breaks and H32 moves from O7 to O13.", "unstable_mode_per_cm": "470i", "that_mode_mostly_changes": ["H6–O7", "O7–O8", "Si3–O7"], "free_energy_at_25_C_kJ_per_mol": {"ωB97M-V": 134.1, "PBE0-D3(BJ)": 120.9, "r²SCAN-D4": 100.6, "LC-ωPBE-D3(BJ)": 145.7, "ωB97M-V in C-PCM": 130.9}, "energy_without_thermal_terms_by_ωB97M-V_kJ_per_mol": 88.5, "centre": "Si3", "centre's_charge": 0.78, "centre's_neighbours": [{"atoms": "Si3–H6", "group": "H, which leaves", "length_ang": 1.521, "bond_order": 0.74, "charge": -0.12}, {"atoms": "Si3–O2", "group": "O(Si)", "length_ang": 1.706, "bond_order": 0.64, "charge": -0.97, "hydrogen_bonds_accepted": 1, "angle_from_the_leaving_atom": 118}, {"atoms": "Si3–Si4", "group": "SiH₃", "length_ang": 2.407, "bond_order": 0.86, "charge": 0.26, "angle_from_the_leaving_atom": 93}, {"atoms": "Si3–Si5", "group": "SiH₃", "length_ang": 2.347, "bond_order": 0.95, "charge": 0.36, "angle_from_the_leaving_atom": 122}, {"atoms": "Si3–O7", "group": "O(O)", "length_ang": 1.972, "bond_order": 0.35, "charge": -0.5, "hydrogen_bonds_accepted": 1, "angle_from_the_leaving_atom": 63}], "other_changing_bonds": [{"atoms": "H6–O7", "length_ang": 1.861, "bond_order": 0.12}, {"atoms": "O7–O8", "length_ang": 1.619, "bond_order": 0.76}, {"atoms": "O7–H32", "length_ang": 1.537, "bond_order": 0.18}, {"atoms": "O13–H32", "length_ang": 1.028, "bond_order": 0.65}]}, {"point": "the products' complex", "molecules": "Si₄H₁₀O₂ + HSO₄⁻ + H₃O⁺ + 2 H₂O", "free_energy_at_25_C_kJ_per_mol": {"ωB97M-V": -421.1, "PBE0-D3(BJ)": -421.3, "r²SCAN-D4": -413.3, "LC-ωPBE-D3(BJ)": -429.3, "ωB97M-V in C-PCM": -416.2}, "energy_without_thermal_terms_by_ωB97M-V_kJ_per_mol": -489.1, "centre": "Si3", "centre's_charge": 1.03, "centre's_neighbours": [{"atoms": "Si3–H6", "group": "H(O), which leaves", "length_ang": 2.292, "bond_order": 0, "charge": 0.4}, {"atoms": "Si3–O2", "group": "O(Si)", "length_ang": 1.665, "bond_order": 0.71, "charge": -0.99, "hydrogen_bonds_accepted": 1}, {"atoms": "Si3–Si4", "group": "SiH₃", "length_ang": 2.359, "bond_order": 0.93, "charge": 0.33}, {"atoms": "Si3–Si5", "group": "SiH₃", "length_ang": 2.35, "bond_order": 0.95, "charge": 0.36}, {"atoms": "Si3–O7", "group": "OH", "length_ang": 1.665, "bond_order": 0.74, "charge": -0.86, "hydrogen_bonds_accepted": 1}]}], "barrier": {"at_25_C_kJ_per_mol": {"ωB97M-V": 134.1, "PBE0-D3(BJ)": 120.9, "r²SCAN-D4": 100.6, "LC-ωPBE-D3(BJ)": 145.7, "ωB97M-V in C-PCM": 130.9}, "range_over_the_methods_kJ_per_mol": 45.1, "that_range_as_percent_of_ωB97M-V's_barrier": 34, "by_ωB97M-V_it_runs": "from the separate reactants to saddle 1", "its_parts_by_ωB97M-V_kJ_per_mol": {"energy_in_a_vacuum": 11.8, "the_continuum": 76.6, "zero_point_energy": -5.7, "thermal_enthalpy": 3.1, "minus_T_times_entropy": 48.2}, "the_same_rise_by_the_structures'_B3LYP-D4_kJ_per_mol": 124.7}, "rates": [{"celsius": 25, "barrier_by_ωB97M-V_kJ_per_mol": 134.1, "log10_of_the_rate_per_second_with_1_mol_per_L_of_etchant_with_its_parts_together": {"ωB97M-V": -10.7, "PBE0-D3(BJ)": -8.4, "r²SCAN-D4": -4.8, "LC-ωPBE-D3(BJ)": -12.7, "ωB97M-V in C-PCM": -10.1}}, {"celsius": 80, "barrier_by_ωB97M-V_kJ_per_mol": 143.6, "log10_of_the_rate_per_second_with_1_mol_per_L_of_etchant_with_its_parts_together": {"ωB97M-V": -8.4, "PBE0-D3(BJ)": -6.4, "r²SCAN-D4": -3.4, "LC-ωPBE-D3(BJ)": -10.1, "ωB97M-V in C-PCM": -7.9}}, {"celsius": 130, "barrier_by_ωB97M-V_kJ_per_mol": 152.3, "log10_of_the_rate_per_second_with_1_mol_per_L_of_etchant_with_its_parts_together": {"ωB97M-V": -6.8, "PBE0-D3(BJ)": -5.1, "r²SCAN-D4": -2.5, "LC-ωPBE-D3(BJ)": -8.3, "ωB97M-V in C-PCM": -6.4}}], "rival_saddles": [{"between_the_same_states_as": "saddle 1", "point": "saddle 2", "what": "Between the two ends of its descents, Si3–O7 forms, H6–O7 forms, Si3–H6 breaks, O7–O8 breaks and H25 moves from O7 to O8.", "unstable_mode_per_cm": "811i", "that_mode_mostly_changes": ["H6–O7"], "free_energy_at_25_C_kJ_per_mol": {"ωB97M-V": 141.9, "PBE0-D3(BJ)": 107.3, "r²SCAN-D4": 76.6, "LC-ωPBE-D3(BJ)": 157.1, "ωB97M-V in C-PCM": 145.5}, "energy_without_thermal_terms_by_ωB97M-V_kJ_per_mol": 96.1, "centre": "Si3", "centre's_charge": 0.7, "centre's_neighbours": [{"atoms": "Si3–H6", "group": "H, which leaves", "length_ang": 1.581, "bond_order": 0.62, "charge": -0.04}, {"atoms": "Si3–O2", "group": "O(Si)", "length_ang": 1.666, "bond_order": 0.73, "charge": -0.97, "hydrogen_bonds_accepted": 1, "angle_from_the_leaving_atom": 105}, {"atoms": "Si3–Si4", "group": "SiH₃", "length_ang": 2.359, "bond_order": 0.95, "charge": 0.4, "angle_from_the_leaving_atom": 103}, {"atoms": "Si3–Si5", "group": "SiH₃", "length_ang": 2.35, "bond_order": 0.97, "charge": 0.41, "angle_from_the_leaving_atom": 107}, {"atoms": "Si3–O7", "group": "OH(O)", "length_ang": 2.795, "bond_order": 0.1, "charge": -0.41, "hydrogen_bonds_accepted": 0, "angle_from_the_leaving_atom": 22}], "other_changing_bonds": [{"atoms": "H6–O7", "length_ang": 1.448, "bond_order": 0.26}, {"atoms": "O7–O8", "length_ang": 1.761, "bond_order": 0.62}]}], "net_reaction": {"about": "That bond's reaction with the neutral reagent, between separate molecules in the continuum with no explicit water, each at 1 mol/L but for water, which is pure. The path's own products may differ from these, as by taking up water. Against eight measured equilibria, ωB97M-V's net reactions are 28 kJ/mol (109%) too favourable for the four in which HF replaces a borate's OH, and 6 (47%) off on average for the rest.", "smiles": "O=S(=O)(O)OO + [SiH3]O[SiH]([SiH3])[SiH3] >> O=S(=O)(O)O + O[Si]([SiH3])([SiH3])O[SiH3]", "free_energy_at_25_C_kJ_per_mol": {"ωB97M-V": -453.3, "PBE0-D3(BJ)": -445.5, "r²SCAN-D4": -441.3, "LC-ωPBE-D3(BJ)": -456.7, "CCSD(T)": -461.6, "ωB97M-V in C-PCM": -449.9}, "energy_without_thermal_terms_by_ωB97M-V_kJ_per_mol": -460.2}, "starts_in_the_search": 12200, "doubts": ["Some of these results are doubtful; see the notes after them."], "series": ["Si–H, with SiH₃ or OSiH₃ on the centre, in which what changes is the number of OSiH₃ groups on the centre", "Si(OSiH₃)(SiH₃)₂–H with each etchant"], "structures_ang": {"the separate cluster": ["Si -1.988 0.115 1.607", "O -0.361 0.259 1.408", "Si 0.910 0.146 0.347", "Si 0.977 -1.999 -0.621", "Si 0.717 1.803 -1.314", "H -2.421 -1.257 1.243", "H -2.692 1.095 0.742", "H -2.300 0.384 3.029", "H 2.152 0.371 1.133", "H 2.162 -2.101 -1.514", "H 1.068 -3.056 0.421", "H -0.248 -2.240 -1.430", "H 0.690 3.165 -0.717", "H -0.537 1.604 -2.089", "H 1.871 1.711 -2.247"], "the reactants' complex": ["Si -0.300 2.667 0.931", "O 0.588 1.258 0.992", "Si 1.159 0.353 2.297", "Si -0.461 -1.200 3.021", "Si 3.249 -0.598 1.783", "H 1.369 1.338 3.397", "O 1.150 0.309 -1.507", "O 1.715 -0.955 -1.119", "S 0.527 -2.122 -1.081", "O -0.008 -2.194 -2.432", "O -0.437 -1.648 -0.098", "O 1.317 -3.257 -0.671", "O -0.916 -0.169 -4.053", "O -2.130 1.376 -2.505", "O -2.609 -0.064 -0.515", "H 0.412 3.734 1.671", "H -0.432 3.022 -0.499", "H -1.634 2.440 1.535", "H -0.100 -2.596 2.673", "H -1.794 -0.866 2.458", "H -0.553 -1.114 4.506", "H 3.136 -1.996 1.308", "H 4.046 -0.599 3.041", "H 3.964 0.223 0.772", "H 0.943 0.708 -0.622", "H -1.519 -0.581 -4.692", "H -0.579 -0.905 -3.489", "H -1.531 2.109 -2.275", "H -2.322 0.821 -1.630", "H -1.622 0.741 -3.179", "H -1.819 -0.629 -0.334", "H -2.810 0.392 0.317"], "saddle 1": ["Si -1.560 -2.173 1.348", "O -1.334 -0.592 0.851", "Si -0.365 0.687 1.432", "Si -0.347 0.240 3.798", "Si -1.453 2.765 1.372", "H 1.146 0.554 1.322", "O 0.438 0.983 -0.344", "O -0.221 1.373 -1.771", "S -1.103 0.230 -2.363", "O -2.318 0.125 -1.396", "O -0.392 -1.019 -2.365", "O -1.603 0.736 -3.607", "O 2.597 -0.141 -1.143", "O 2.916 0.454 -3.634", "O 1.676 -2.538 -1.117", "H -2.193 -2.189 2.685", "H -0.248 -2.858 1.402", "H -2.441 -2.797 0.339", "H 0.470 1.310 4.443", "H -1.692 0.269 4.443", "H 0.285 -1.062 4.165", "H -0.463 3.827 1.702", "H -2.034 3.061 0.037", "H -2.542 2.829 2.385", "H -2.016 -0.216 -0.480", "H 1.528 -2.870 -0.217", "H 2.728 0.111 -2.125", "H 2.092 0.790 -4.024", "H 0.794 -2.277 -1.444", "H 2.329 -1.130 -1.113", "H 3.565 1.163 -3.773", "H 1.763 0.356 -0.805"], "the products' complex": ["Si 0.341 1.585 2.815", "O 0.739 0.801 1.404", "Si 1.036 -0.732 0.824", "Si 0.983 -2.278 2.605", "Si 3.041 -0.685 -0.400", "H -1.109 -0.992 0.060", "O -0.176 -1.100 -0.256", "O -0.039 -1.413 -2.846", "S -0.403 -0.069 -3.613", "O -1.805 0.236 -3.267", "O 0.512 0.961 -3.119", "O -0.227 -0.406 -5.010", "O -2.398 1.500 -1.072", "O -0.063 2.419 -0.828", "O -2.646 -0.461 0.666", "H 1.520 2.334 3.302", "H -0.078 0.581 3.822", "H -0.770 2.515 2.516", "H -0.394 -2.395 3.156", "H 1.907 -1.867 3.694", "H 1.408 -3.606 2.090", "H 4.178 -0.589 0.552", "H 3.188 -1.927 -1.202", "H 3.066 0.493 -1.305", "H -1.469 1.945 -0.874", "H -0.104 -1.292 -1.845", "H -2.239 0.998 -1.939", "H -2.553 0.797 -0.366", "H 0.339 1.942 -0.075", "H 0.281 1.963 -1.631", "H -2.654 -0.220 1.607", "H -3.414 -1.041 0.536"], "saddle 2": ["Si -0.612 2.253 0.186", "O -0.698 0.675 0.755", "Si -0.343 -0.091 2.192", "Si -0.312 1.400 4.020", "Si -1.595 -2.067 2.414", "H 1.170 -0.524 2.049", "O 1.986 -1.028 0.965", "O 3.107 -1.590 -0.270", "S 2.437 -1.291 -1.663", "O 2.154 0.142 -1.723", "O 3.449 -1.747 -2.604", "O 1.197 -2.089 -1.739", "O -1.674 0.217 -3.355", "O -1.117 -1.082 -1.311", "O 0.651 1.489 -3.604", "H -1.421 2.296 -1.048", "H -1.167 3.146 1.228", "H 0.800 2.596 -0.085", "H 0.608 2.527 3.728", "H -1.682 1.914 4.269", "H 0.170 0.634 5.196", "H -3.041 -1.731 2.447", "H -1.191 -2.706 3.690", "H -1.310 -2.973 1.274", "H 1.939 -1.931 1.343", "H -0.188 -1.477 -1.474", "H -1.391 -0.523 -2.180", "H -2.370 0.871 -3.181", "H -1.020 -0.442 -0.561", "H 1.226 0.996 -2.974", "H 1.078 1.390 -4.468", "H -0.838 0.744 -3.518"]}, "notes_on_the_results": {"doubts": ["By PBE0-D3(BJ) and r²SCAN-D4, saddle 2 is lower than saddle 1, so their own lowest path would cross that one."]}, "run_times": ["search by a learned potential (OrbMol-v2) plus a model of solvation, 2 runs (32 atoms): 409 to 628 s each on 32 vCPUs (AMD EPYC).", "convergence of saddles, with the descents to their ends, by B3LYP-D4 in C-PCM water, in PySCF, 3 runs (32 atoms): 799 to 1,729 s each on 16 vCPUs (AMD EPYC, Intel Xeon).", "relaxation of the lowest candidates by B3LYP-D4 in C-PCM water, in PySCF, 3 runs (32 atoms): 247 to 920 s each on 16 vCPUs (AMD EPYC).", "vibrations by B3LYP-D4 in C-PCM water, in PySCF, 4 runs (32 atoms): 1,308 to 1,692 s each on 32 vCPUs (AMD EPYC, Intel Xeon).", "def2-TZVPD single points in PySCF, in four functionals in SMD water, and in ωB97M-V also in C-PCM and a vacuum, 5 runs (32 atoms): 819 to 1,637 s each on 8 vCPUs (AMD EPYC, Intel Xeon).", "search by a learned potential (OrbMol-v2) plus a model of solvation, 5 runs (15 to 17 atoms): 137 to 750 s each on 16 vCPUs (AMD EPYC, Intel Xeon).", "relaxation of the lowest candidates by B3LYP-D4 in C-PCM water, in PySCF, 4 runs (7 to 16 atoms): 51 to 224 s each on 4 vCPUs (AMD EPYC).", "vibrations by B3LYP-D4 in C-PCM water, in PySCF, 4 runs (15 to 17 atoms): 168 to 281 s each on 16 vCPUs (AMD EPYC, Intel Xeon).", "relaxation of the lowest candidates by B3LYP-D4 in C-PCM water, in PySCF, 2 runs (17 atoms): 199 to 1,300 s each on 8 vCPUs (AMD EPYC).", "def2-TZVPD single points in PySCF, in four functionals in SMD water, and in ωB97M-V also in C-PCM and a vacuum, 6 runs (7 to 17 atoms): 83 to 347 s each on 4 vCPUs (AMD EPYC).", "search by a learned potential (OrbMol-v2) plus a model of solvation, 2 runs (7 to 8 atoms): 141 to 193 s each on 4 vCPUs (AMD EPYC).", "vibrations by B3LYP-D4 in C-PCM water, in PySCF, 2 runs (7 to 8 atoms): 86 to 151 s each on 4 vCPUs (AMD EPYC)."]}